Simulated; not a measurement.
{"formula": "UPo3", "space_group": "P2_1/m", "property": "refractive index and optical absorption", "method": {"name": "r²SCAN+rVV10 by independent particles, moved to HSE06's gap, without excitons, local fields, phonons or spin–orbit coupling", "program": "dft"}, "notes": ["The remaining notes are on the crystal's structure and ground state.", "One compound that might be among its lowest competing phases, U₁₁Po₂₀ (structure by analogy, space group P4, with 31 atoms in its primitive cell), went uncalculated, so the energy above the hull may be too low.", "Nearly all the compounds of Po from which the hull is built are copies of like elements' compounds, so a missing competing phase is likelier than usual.", "A partly filled 5f shell has several states in r²SCAN, and a calculation can end in one that is up to 0.1 eV per atom above the lowest, with another gap and another ranking of the magnetic orders. In our tests, r²SCAN's volumes for metals with moments on uranium ran from 4% too small to 7% too large.", "Without spin–orbit coupling, the gap in r²SCAN+rVV10 of a compound of Pb, Bi or Po can be far wider than the real one, as it is in PbTe and Bi₂Te₃.", "r²SCAN+rVV10 can choose the wrong magnetic order, or give one to a crystal that really has none."], "caution": "Some of these results are doubtful; see the notes after them.", "values": {"refractive_index_at_589_nm": null, "onset_of_direct_absorption_at_1_per_μm_eV": null}, "structure": {"cell": {"a": 6.386, "b": 4.319, "c": 10.656, "beta": 98.09}, "sites": [["U", "2e", 0.2193, 0.25, 0.3434], ["Po", "2e", 0.0607, 0.25, 0.8291], ["Po", "2e", 0.6049, 0.25, 0.8445], ["Po", "2e", 0.7352, 0.25, 0.4316]], "relaxed_in": "r²SCAN+rVV10", "starting_structure": "a guess, made by putting other elements into another crystal's structure, with its cell estimated from like compounds, by learned potentials and a fit to DFT's volumes"}, "ground_state": {"method": "r²SCAN+rVV10", "program": "dft", "energy_above_hull_meV_per_atom": 80, "magnetic_order": "antiferromagnetic"}, "notes_on_the_results": {"notes": ["The unshifted direct gap is under 0.15 eV. The dipoles grow as one over that gap, and a shift doesn't shrink them, so the absorption near the edge can be far too high. So none of the figures in these notes is given as a value.", "Optical spectrum by independent particles, in the DFT code with r²SCAN+rVV10, without excitons, local fields, phonons or spin–orbit coupling. Every transition is moved up by 0.28 eV, which makes the least direct gap 0.42 eV, as in HSE06. That is also its band gap, to within 0.02 eV.", "The transition across r²SCAN+rVV10's least direct gap is weak: its Kane energy 2|p|²/m is 0.04 eV, as a mean over polarisations. The first one at that point whose mean Kane energy is 1 eV or more lies 1.58 eV higher.", "Averaged over polarisations, absorption reaches 1 per μm (10⁴ cm⁻¹) at 0.56 eV, which is 0.15 eV above the band gap of 0.41 eV, and 10 per μm at 0.93 eV. At 589 nm (2.10 eV) it is 41 per μm.", "Some polarisation reaches 1 per μm at 0.53 eV, and at 0.92 eV all of them do, a spread of 0.39 eV. The first polarisation lies at 9° from a and the last along b, 90° apart.", "Up to 7 eV, the mean ε₂, smoothed by 0.1 eV, has peaks of 15 at 1.8 eV and 9.9 at 4.9 eV.", "With the ions held, the mean permittivity is 19.09 in the static limit, for a long-wave index of 4.37 and a birefringence of 2.050. At 589 nm the mean refractive index is 3.64 (4.07 perpendicular to the bc plane, 3.38 along b and 3.57 along c), with a birefringence of 0.696. That photon's energy lies above the direct gap, so the index there is the real part of a complex one, and can change fast with the wavelength. The mean index doesn't rise from 656 nm to 486, where it is 3.79 and 3.21, so it has no Abbe number.", "Sunlight (AM1.5G) offers 66.9 mA/cm² above the band gap of 0.41 eV, of which a film 500 nm thick on a mirror, with no reflection at its front, absorbs 64.7. With only the radiative loss of a perfect absorber with that gap, the film's efficiency would be 9.9%.", "The shift exceeds the gap that it corrects, so the strength of the absorption near the edge is uncertain. In a magnet one shift for all transitions is crude, and those within an ion's own shell, which colour many such crystals, are missing. Local fields would lower the index and the absorption most for light polarised perpendicular to its layers. With uranium and Po, spin–orbit coupling could lower the edge by anything from almost nothing to about 1.2 eV, and no value from this spectrum is corrected for that. If p, d or f levels of uranium and Po form a band edge, spin–orbit coupling mixes them, which can brighten a weak or forbidden transition, though not one that parity forbids, and can shrink the spread between polarisations. r²SCAN+rVV10 misplaces the f levels of uranium, so the transitions from or to them are unreliable.", "The remaining notes are on the crystal's structure and ground state.", "The crystal lies 80 meV per atom above another structure of this formula, one built by analogy with a form of UTe₃, in space group Cmcm.", "The ground state's moments on uranium are the spins alone, without the orbital moments that spin–orbit coupling brings. The real moments on uranium, and their order, may be quite different, and in many such metals they vanish."], "on_the_method": {"known_error": "Our tests don't cover a spectrum that fails its checks."}}, "run_times": {"this_property": ["HSE06 single point with band energies, 3 runs (16 atoms, 12 k-points, spin-polarised): from 42 min (bands at 8 k-points) to 72 min (bands at 5 k-points) on 32 vCPUs (Intel Xeon), summing to 3.0 h.", "PBEsol+U single point, 2 runs (16 atoms, 6 k-points, spin-polarised): 6.0 to 12 min each on 4 vCPUs (Intel Xeon).", "PBEsol+U search for the lowest filling of the orbitals (16 atoms, 6 k-points, spin-polarised, light settings): 11 min on 4 vCPUs (Intel Xeon).", "r²SCAN+rVV10 single point with independent-particle optics, with its SCF unconverged, 4 runs (16 atoms, 168 k-points, spin-polarised): from 4.9 min (147 empty bands) to 20 min (1 k-point for the optics, 70 empty bands) on 16 vCPUs, summing to 48 min.", "r²SCAN+rVV10 single point with independent-particle optics, 2 runs (16 atoms, 168 k-points, spin-polarised): 21 min (1 k-point for the optics, 70 empty bands) and 76 min (147 empty bands, k·p interpolation between the k-points) on 32 vCPUs.", "Together these used 163 vCPU-hours."]}}